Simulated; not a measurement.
{"formula": "ScVO2(SeO3)2", "space_group": "P2_1/c", "property": "point defect", "of": {"defect": "Mo on V's site"}, "method": {"name": "HSE06 supercell at one k-point, with the atoms held where r²SCAN left them after a search in PBEsol, and corrected for its size", "program": "VASP 6.6.1, with our DFT code for the band gap and the permittivities, and pydefect 0.10.1 for the correction"}, "notes": ["Charges from +1 to −1 were calculated, in a supercell of 96 atoms whose images lie 9.2 Å apart. There, at one mean-value k-point, away from Γ, VASP relaxed eleven defect structures with PBEsol, and then, with r²SCAN, the best at each charge that the defect held. A relaxation stops, often at its first step in the second functional, once it is predicted to gain under 4 meV more in the first or 8 meV in the second, and that gain is counted. One that runs out of steps may have up to 50 meV left. The size correction (after Kumagai and Oba) uses a static permittivity of 7.0 to 10.4 by axis.", "Where Mo has a partly filled d or f shell, its levels are less sure, since its structures and spins come from semilocal functionals, and a hybrid too can misplace such a shell.", "Only the nearest neighbours are listed, so longer bonds may be left out.", "In such a compound of V, HSE06's gap may be too wide as well as too narrow, and the levels' depths err with it.", "The remaining notes are on the crystal's structure and ground state.", "A real form can lie above another if it is made at high pressure or temperature. DFT can also misrank two forms, as r²SCAN puts rutile above anatase, and hcp Co above bcc.", "In our tests on thirteen oxides of pentavalent V, the gap in r²SCAN was from 13% narrower than the measured one to 30% wider, and more often wider."], "caution": "Some of these results are doubtful; see the notes after them.", "values": {"host_band_gap_eV": 3.96, "stable_charges": [1, 0], "transition_levels": [{"charges": "+1/0", "above_valence_band_eV": 2.44, "below_conduction_band_eV": 1.52}]}, "structure": {"cell": {"a": 6.621, "b": 15.919, "c": 6.683, "beta": 92.87}, "sites": [["Sc", "4e", 0.0584, 0.1983, 0.3555], ["V", "4e", 0.3314, 0.0166, 0.3152], ["Se", "4e", 0.0417, 0.1049, 0.851], ["Se", "4e", 0.4338, 0.684, 0.9731], ["O", "4e", 0.0247, 0.1766, 0.0361], ["O", "4e", 0.07, 0.1818, 0.6776], ["O", "4e", 0.1205, 0.0688, 0.3676], ["O", "4e", 0.2088, 0.5809, 0.6926], ["O", "4e", 0.2511, 0.6836, 0.1374], ["O", "4e", 0.37, 0.2177, 0.3828], ["O", "4e", 0.4242, 0.0618, 0.1301], ["O", "4e", 0.4956, 0.5723, 0.9694]], "relaxed_in": "r²SCAN", "starting_structure": "a measured one from the Crystallography Open Database"}, "ground_state": {"method": "r²SCAN", "program": "our DFT code", "energy_above_hull_meV_per_atom": 7, "magnetic_order": "none"}, "notes_on_the_results": {"notes": ["VASP then ran HSE06 on three of the defect's structures and on the perfect cell, with the atoms held. Those are the states that were stable in r²SCAN or might become so, with any other spin that lay lowest in PBEsol but that neither of the two could hold, and the hybrid hasn't tested any other charge. The valence-band top is the perfect cell's highest level, moved by r²SCAN's step from its k-point to the true top, and the gap of 4.0 eV is HSE06's by our DFT code.", "As the Fermi level rises through the gap, the defect's charge goes from +1 to 0. (+1/0) lies 2.44 eV above the valence-band top and 1.52 eV below the conduction-band bottom. No negative state was found to be stable in the gap (though the crossing (0/−1) lies only 0.37 eV inside the conduction band).", "Counting from the valence-band top, the study from r²SCAN's energies, in the same gap, has (+1/0) at 2.54 eV; (0/−1) at 3.79 eV.", "At a charge of +1, it has 4 O at 1.67 to 2.02 Å, where V had 4 O at 1.58 to 2.00 Å. At a charge of 0, with one unpaired electron and 75% of the atoms' spin on one Mo, it has 3 O at 1.68 to 1.99 Å, where V had 3 O at 1.58 to 1.92 Å.", "At a charge of −1, HSE06 leaves a force of 1.0 eV/Å, net of any in the perfect cell, on an atom of a localised state that misses being stable by 0.37 eV, so that state might gain up to some tenths of an eV by relaxing.", "The remaining notes are on the crystal's structure and ground state.", "The crystal lies 7 meV per atom above another structure of this formula, a measured one (COD 4336278) in space group P2_1/c too but with its atoms arranged differently."], "on_the_method": {"known_error": "Twenty donors' levels were 0.13 eV from measured ones on average, but the eight deeper than 0.1 eV were 0.3 off and the worst 1.2."}}, "run_times": {"this_property": ["Our DFT code, r²SCAN single point (48 atoms, 16 k-points): 14 s on 16 vCPUs (AMD EPYC).", "Our DFT code, HSE06 single point with band energies (48 atoms, 16 k-points, bands at 1 k-point): 7.8 min on 32 vCPUs (AMD EPYC).", "Our DFT code, r²SCAN single point with band energies (48 atoms, 30 k-points, bands at 4 k-points): 20 s on 16 vCPUs (AMD EPYC).", "Our DFT code, r²SCAN DFPT Γ-point phonons, permittivity and Born charges with their ground state (48 atoms, 24 k-points, further k-points of its own for the field's response): 5.2 min on 16 vCPUs (AMD EPYC).", "pydefect, finite-size charge corrections, 12 runs: 2 to 4 s each on 4 vCPUs, summing to 39 s.", "Its runs, timed or not, include those on the perfect crystal, and the semilocal search for the defect's structures."]}}